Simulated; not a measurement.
{"formula": "Sn3As4", "space_group": "P-43m", "property": "relaxed structure and formation energy", "method": {"name": "r²SCAN+rVV10", "program": "dft", "known_error": "On compounds with a large volume per atom in our tests, it missed measured formation enthalpies by 0.06 eV per atom and volumes by 1.7% on average. Its competing phases and elements may have used any of our builds. Put on one zero, their energies agreed within 0.13 meV per atom in nine of ten, but about one magnetic run in fifty ended in another state."}, "notes": ["A learned potential took the relaxation's first steps, and DFT finished it. No distortion of lower symmetry was looked for, except any that an order of spins or orbitals brings, so the crystal may be unstable against one.", "The values with spin–orbit coupling rest on a further run, with no atom moved. All the others leave it out.", "The hull is built from a list of measured and predicted phases of these elements, in the same method. Most of those were relaxed by a learned potential and then loosely by DFT, which in a few left the potential's cell as it was.", "Our list of phases has no other structure of this formula, so none was compared.", "The relaxed crystal is itself among the listed phases, one from the Materials Project."], "caution": "Some of these results are doubtful; see the notes after them.", "structure": {"cell": {"a": 5.777}, "sites": [["Sn", "3c", 0, 0.5, 0.5], ["As", "4e", 0.2141, 0.2141, 0.2141]], "relaxed_in": "r²SCAN+rVV10", "before_relaxation": {"source": "a calculated one from the Materials Project", "space_group": "P-43m", "cell": {"a": 5.819}, "sites": [["Sn", "3c", 0, 0.5, 0.5], ["As", "4e", 0.2157, 0.2157, 0.2157]]}}, "values": {"formation_energy_eV_per_atom": -0.07, "energy_above_hull_meV_per_atom": 14, "cohesive_energy_eV_per_atom": 3.3, "band_gap_eV": 0.83, "gap_is_direct": false, "least_direct_gap_eV": 0.95, "density_g_per_cm3": 5.65, "volume_Å3_per_atom": 27.54, "magnetic_order": "none", "formation_energy_with_spin_orbit_eV_per_atom": -0.068, "band_gap_with_spin_orbit_eV": 0.81, "least_direct_gap_with_spin_orbit_eV": 0.87, "dimensions_of_bonding": 3, "is_polar": false, "nearest_neighbours_Å": {"Sn–As": 2.64}, "neighbours": {"Sn": "4 As at 2.64 Å [SnAs₄ tetrahedron, angles 103 to 124°]", "As": "3 Sn at 2.64 Å"}, "lowest_mixture_of_other_formulas": [{"formula": "SnAs", "space_group": "I4mm", "share_of_atoms": 0.714, "formation_energy_eV_per_atom": -0.094, "structure_is_by_analogy": true}, {"formula": "SnAs3", "space_group": "R-3m", "share_of_atoms": 0.286, "formation_energy_eV_per_atom": -0.059, "structure_is_by_analogy": true}], "energy_above_that_mixture_meV_per_atom": 14}, "notes_on_the_results": {"notes": ["Through its 4 As, Sn shares corners with 8 Sn (Sn–As–Sn 101°).", "The formation energy is relative to grey Sn and grey As.", "No moments survive from a start with parallel spins.", "The band gap is indirect, from a point near k = (0.18, 0.18, 0) to Γ. At their nearest, the two edges' k-points lie 0.27 Å⁻¹ apart. The least direct gap lies at Γ. Here k is in the reciprocal axes of the conventional cell.", "At its size, the gap in r²SCAN+rVV10 is typically 20 to 40% too narrow, by our tests, and can be under half the real one."]}, "run_times": {"relaxation_and_ground_state": ["r²SCAN+rVV10 single point, 3 runs (7 atoms): from 6 s (54 k-points) to 9 s (54 k-points, spin-polarised) on 4 vCPUs (AMD EPYC), summing to 23 s.", "r²SCAN+rVV10 relaxation (7 atoms, 5×5×5 k-mesh, 5 steps): 9 s on 4 vCPUs (AMD EPYC).", "r²SCAN+rVV10 single point with band energies, 3 runs (7 atoms, 108 k-points): from 5 s (bands at 7 k-points) to 10 s (bands at 49 k-points) on 4 vCPUs (AMD EPYC), summing to 21 s.", "r²SCAN+rVV10+SOC single point with band energies (7 atoms, 54 k-points, bands at 10 k-points): 15 s on 4 vCPUs (AMD EPYC).", "Together these used 4.5 vCPU-minutes."]}}